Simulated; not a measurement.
{"formula": "RbK2UTe4", "space_group": "P2/m", "property": "refractive index and optical absorption", "method": {"name": "r²SCAN+rVV10 by independent particles, moved to HSE06's gap, without excitons, local fields, phonons or spin–orbit coupling", "program": "dft", "known_error": "We have no test on magnets, and in our tests on 54 other crystals with direct gaps over 1.2 eV, it missed the refractive index measured below the gap by 3% on average."}, "notes": ["Spin–orbit coupling, which is left out, splits a partly filled f shell, and may change the gap and this spectrum markedly.", "The onsets share the error of HSE06's gap. We have no test on such magnets, and in our tests on four magnetic dioxides of actinides HSE06 missed the measured gap by 0.3 eV on average.", "The remaining notes are on the crystal's structure and ground state.", "A partly filled 5f shell has several states in r²SCAN, and a calculation can end in one that is up to 0.1 eV per atom above the lowest, with another gap and another ranking of the magnetic orders.", "The ground state's moments on uranium are the spins alone, without the orbital moments that spin–orbit coupling brings. The real moments on uranium, and their order, may be quite different, or they may vanish.", "r²SCAN+rVV10 can choose the wrong magnetic order, or give one to a crystal that really has none."], "caution": "Some of these results are doubtful; see the notes after them.", "values": {"refractive_index_at_long_wavelengths": 2.58, "electronic_permittivity": 6.65, "refractive_index_at_589_nm": 2.47, "refractive_index_at_589_nm_by_polarisation": {"at 31° from a": 2.29, "at 13° from c": 2.72, "along b": 2.46}, "birefringence_at_long_wavelengths": 0.413, "birefringence_at_589_nm": 0.421, "abbe_number": null, "onset_of_direct_absorption_at_1_per_μm_eV": 1.05, "onset_above_band_gap_eV": 0.14, "onset_of_direct_absorption_at_10_per_μm_eV": 1.66, "direct_absorption_at_589_nm_per_μm": 18, "efficiency_of_an_ideal_solar_cell_0.5_μm_thick_by_direct_absorption_percent": 27.5}, "structure": {"cell": {"a": 8.341, "b": 4.654, "c": 8.612, "beta": 108.21}, "sites": [["Rb", "1a", 0, 0, 0], ["K", "1e", 0.5, 0.5, 0], ["K", "1g", 0.5, 0, 0.5], ["U", "1f", 0, 0.5, 0.5], ["Te", "2m", 0.2086, 0, 0.7026], ["Te", "2n", 0.219, 0.5, 0.2936]], "relaxed_in": "r²SCAN+rVV10", "starting_structure": "a calculated one from the Alexandria database"}, "ground_state": {"method": "r²SCAN+rVV10", "program": "dft", "energy_above_hull_meV_per_atom": 82, "magnetic_order": "antiferromagnetic"}, "notes_on_the_results": {"notes": ["Every transition is moved up by 0.49 eV, which makes the least direct gap 0.94 eV, as in HSE06. The band gap in HSE06 is 0.91 eV, and without phonons nothing is absorbed between the two.", "The transition across r²SCAN+rVV10's least direct gap is weak: its Kane energy 2|p|²/m is 0.03 eV, as a mean over polarisations. The first transition at that point whose mean Kane energy is 1 eV or more lies 2.63 eV higher.", "Some polarisation reaches 1 per μm at 0.95 eV, and at 1.19 eV all of them do, a spread of 0.24 eV. The first polarisation lies at 35° from c and the last along b, 90° apart.", "Up to 8 eV, the mean ε₂, smoothed by 0.1 eV, has 6 peaks, of which the lowest in energy and the most prominent are 3.9 at 1.7 eV, 5.0 at 3.2 eV, 5.9 at 4.1 eV and 5.2 at 7.3 eV.", "Light of 589 nm lies above the direct gap, so the index there is the real part of a complex one, which we haven't tested and which can change fast with the wavelength. The mean index doesn't rise from 656 nm to 486, where it is 2.62 and 2.35, so it has no Abbe number.", "Sunlight (AM1.5G) offers 52.1 mA/cm² above the band gap of 0.91 eV, of which a film 500 nm thick on a mirror, with no reflection at its front, absorbs 47.7. With only the radiative loss of a perfect absorber with that gap, a film's efficiency would be 27.5%. That is as uncertain as the absorption near the edge.", "The shift exceeds the gap that it corrects, so the strength of the absorption near the edge is uncertain. Where that absorption is strong, the index is uncertain too, even at long wavelengths. In a magnet one shift for all transitions is crude, and those within an ion's own shell, which colour many such crystals, are missing. With uranium, spin–orbit coupling could lower the edge by anything from almost nothing to about 1.2 eV, and no value from this spectrum is corrected for that. If p, d or f levels of uranium and Te form a band edge, spin–orbit coupling mixes them, which can brighten a weak or forbidden transition, though not one that parity forbids, and can shrink the spread between polarisations. r²SCAN+rVV10 misplaces the f levels of uranium, so the transitions from or to them are unreliable.", "The remaining notes are on the crystal's structure and ground state.", "In r²SCAN+rVV10, a gap as narrow as this crystal's is often half the real one, or less."]}, "run_times": {"this_property": ["HSE06 single point with band energies, 2 runs (16 atoms, 20 k-points, bands at 8 k-points, spin-polarised): 18 to 21 min each on 32 vCPUs (Intel Xeon).", "PBEsol+U single point, 2 runs (16 atoms, 6 k-points, spin-polarised): 33 to 67 s each on 4 vCPUs (Intel Xeon).", "PBEsol+U search for the lowest filling of the orbitals (16 atoms, 6 k-points, spin-polarised, light settings): 2.8 min on 4 vCPUs (Intel Xeon).", "r²SCAN+rVV10 single point with independent-particle optics, 2 runs (16 atoms, 144 k-points, spin-polarised): 2.1 min (1 k-point for the optics, 47 empty bands) and 88 min (130 empty bands, k·p interpolation between the k-points) on 16 vCPUs (Intel Xeon).", "Together these used 45 vCPU-hours."]}}